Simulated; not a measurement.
{"formula": "Co3Ir", "space_group": "Imm2", "property": "magnetocrystalline anisotropy and orbital moments", "method": {"name": "r²SCAN with spin–orbit coupling, in the projected form, by second variation, summed by tetrahedra, without the spins' canting", "program": "dft", "known_error": "On 20 ferromagnetic metals in our tests, given their measured structures and orders, it had the measured easy direction for 16 and the anisotropy constant within a factor of two for 10, but another order can reverse its sign. r²SCAN has no unique form for spins that can tilt. On 60 random magnets with small cells, in the DFT code but with smearing, older PAW data and coarser k-meshes, the spin–orbit part in its multicollinear form, which we trust less, differed from the projected form's by a median of 21%, and had the other sign for 6."}, "notes": ["The anisotropy field is 2K/M, the magnetic hardness is √(K/μ₀M²), and the bound on the energy product is for a coercivity as large as that field.", "With so heavy an element, second variation can be a third off a self-consistent result.", "The anisotropy is for 0 K, and includes the dipolar energy. We haven't tested the orbital moments against measurements.", "An element's sites are numbered as they come in the structure.", "The remaining notes are on the crystal's structure and ground state.", "r²SCAN puts the magnetic metals Cr, Fe and Co too low in energy beside many of their compounds, so one that has been made can seem unstable, most of all where that element is among its competing phases.", "r²SCAN can give a metal moments that are too large, or that the real one lacks, and can choose the wrong order."], "caution": "The crystal's structure or ground state is in some doubt; see the notes after the results.", "structure": {"cell": {"a": 2.616, "b": 8.205, "c": 4.392}, "sites": [["Co", "2a", 0, 0, 0], ["Co", "4d", 0, 0.2555, 0.3465], ["Ir", "2b", 0, 0.5, 0.9954]], "relaxed_in": "r²SCAN", "starting_structure": "a calculated one from the Alexandria database"}, "values": {"anisotropy_constant_MJ_per_m3": 4.25, "anisotropy_energy_meV_per_magnetic_atom": 0.42, "easy_axis": "b", "hard_axis": "c", "direction_is_clear_of_the_k_point_error": true, "anisotropy_field_T": 7.2, "magnetic_hardness_parameter": 1.55, "bound_on_the_energy_product_kJ_per_m3": 443, "spin_magnetisation_T": 1.49, "orbital_moments_μB": {"spins along b": {"Co1": 0.095, "Co2": 0.112, "Ir": 0.038}, "spins along a": {"Co1": 0.091, "Co2": 0.099, "Ir": 0.049}}}, "ground_state": {"method": "r²SCAN", "program": "dft", "energy_above_hull_meV_per_atom": 23, "magnetic_order": "ferromagnetic"}, "notes_on_the_results": {"notes": ["Spin–orbit coupling is added to the collinear state by second variation. In r²SCAN the spin moments within atomic spheres are Co1 1.90, Co2 1.99, Ir 0.59 μB. The magnetic atoms are taken to be those of Co1 and Co2.", "The easiest direction is b. Spins along a cost 0.42 meV per magnetic atom more, and along c, the hardest, 0.57. The barrier between the first two is K = 4.25 MJ/m³, to within about 0.42 from the k-points and how they are summed.", "In meV per magnetic atom, the energy along a less that along b is made of +0.49 from spin–orbit coupling in second variation with smearing, −0.07 from removing the smearing and +0.00 from the dipolar fields between the atoms (without a sample's shape). Half the change in each element's spin–orbit energy is Co −0.40, Ir +0.95. That splits what two elements cause together equally between them, and would add up to the first part if second order were exact.", "Orbital moments are means over a site's atoms, projected on orthogonalised (Löwdin) atomic orbitals, in second variation, and positive where parallel to the atom's spin.", "The dipolar part is summed over the spin density of the run without spin–orbit coupling. It leaves out each atom's field on itself, taking an atom to be all the points that lie nearest to it.", "In its projected form, r²SCAN sees the spin density only along the direction that is being tested, so a tilt of the spins away from that direction has no exchange field. Symmetry lets the spins cant when they lie along some of these directions. The projected form leaves out the energy of that canting, which can exceed the whole anisotropy, and reverse its sign.", "The finest k-mesh has 27,648 points. The directions' energies are summed on it by tetrahedra, which have no smearing but converge more slowly with the k-mesh. The density, the spin and orbital moments and the elements' shares have a Gaussian smearing of 0.1 eV. The PAW data and the cutoff, of 627 eV, are the defaults of the DFT code.", "The remaining notes are on the crystal's structure and ground state.", "Another structure of this formula, one built by analogy with a form of Mn₃Ir, in space group P6_3/mmc, lies 7 meV per atom below the crystal."]}, "run_times": {"this_property": ["r²SCAN single point (4 atoms, 1,024 k-points, spin-polarised): 33 s on 4 vCPUs (Intel Xeon).", "NumPy and SciPy, dipolar sum over the spin density: 2 s on 4 vCPUs (Intel Xeon).", "r²SCAN single point with force-theorem magnetic anisotropy, continued from the converged state, 2 runs (4 atoms, 1,024 k-points, spin-polarised): 4.3 min (8,192-point k-mesh for the non-self-consistent bands) and 9.2 min (27,648-point k-mesh for the non-self-consistent bands) on 4 vCPUs (Intel Xeon).", "Together these used 56 vCPU-minutes."]}}